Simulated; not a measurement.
{"what": "Modifying a surface, as before an etch: added Cl, on a rearranged form of bare C54-TiSi₂(001)", "coverage": "8 Cl atoms in the cell, which is 5.1 per nm², or 1 for each (1×1) cell of the unreconstructed face", "series": "The coverage changes, through 1, 6, 8, 12, 18 and 24 in the cell.", "method": "Plane-wave PAW DFT in our DFT code, with a smooth cutoff centred on 570 eV, a Γ-centred 3×3 mesh, a dipole correction, and Gaussian smearing of 0.2 eV, extrapolated to zero. Slabs and gases were relaxed in r²SCAN+rVV10. RPBE and rev-vdW-DF2 are single points on the r²SCAN+rVV10 structures and lattice, and of those only rev-vdW-DF2 has dispersion. The cell keeps the untreated lattice, so a modified layer can be strained. Energies have no zero-point, thermal or spin–orbit terms, and none is a barrier. Each slab's energy had a search for lower electronic states, spin-polarised ones included. Each gas is the lowest of a few shapes, in each functional's own lowest spin, which needn't be the measured ground state.", "starting_surface": "Ti₃₂Si₆₄, over 156.7 Å². The slab was cut from the bulk crystal, with 4 atomic layers. The lowest 2 are held at the bulk's places. This four-layer slab takes a slight (2×1) distortion, which is calculated and not a measured one. All that, and any count in its name, describes the surface as it was first made. A further search with nothing added, on learned potentials and then in DFT, found a rearranged form, which is the start here. Its energy against the first, in eV a cell, is -1.05 in r²SCAN+rVV10, -0.67 in RPBE and -0.69 in rev-vdW-DF2. Back bonds broken: 12 Si–Ti and 5 Si–Si. New ones: 1 Ti–Ti, 6 Si–Si and 7 Si–Ti. Atoms other than H, N, O, S and halogens that lie over 1.2 Å from the first places that they best match: 5 Si (up to 3.8 Å; 1 lifted, by up to 1.5) and 2 Ti (up to 3.9 Å). Its top, from which heights count, lies 1.5 Å above the first form's. A real surface needn't have this form.", "search": "Basin hopping with short anneals, on the learned potentials PET-MAD-XS and PET-MAD-S (1.6), which have no spin, tried 6,966 structures, with the added atoms on the surface, in its bonds and beneath it. From the lowest, 200 more were tried on another learned potential. The lowest from a search that began on the surface as it was first made was a start and a candidate too. The lowest structures with other added elements were also tried here, first on a learned potential. The surface's own atoms could move, but none was added or lost. A structure didn't count if a molecule had come off, if two like added atoms had bonded, if one lay among the held atoms, or if it stood over 6 Å above the starting top. DFT calculated 21 of them and relaxed 8, with PET-MAD-S choosing the optimiser's steps. DFT ranked them without spin, apart from the few that had a search for lower states, and then tried 4 of the others again with spin. The lowest in this cell needn't be the real surface's form, nor one that it can reach.", "known_errors": "This surface's values haven't been checked against measurements. On elemental metals, r²SCAN+rVV10 overbound 14 measured adatoms by a mean 12% of their bonds (0.41 eV), and RPBE erred by 5%. Against nine measured enthalpies of reactions among main-group gases, the bare electronic energies were off by a mean 2% (0.16 eV) in r²SCAN+rVV10, 8% in RPBE, 5% in rev-vdW-DF2 and 2% in HSE06. Against four of tungsten's fluorides, which also lack spin–orbit coupling, r²SCAN+rVV10 overbound by a mean 7% (0.9 eV). Removal energies haven't been checked against measurements, and aren't etch rates. They can jump by several eV between coverages, with how well the hole heals. Of about 1,600 whose remaining atoms another calculation also reached, a fifth were over 10% lower with the rest in its lowest known form. RPBE's removal energies can be far below the others'. In one test each on Si, TiN and HfO₂, relaxing the slabs in RPBE at its own volume raised them by 1, 5 and 19% (up to 0.65 eV), which closed under a fifth of that difference. A second search, twice as hard and from another seed, ended over 0.05 eV a cell above or below the first in 3 of 78 plain overlayers, and in 33 of 76 rebuilt layers. Those 33 differed by a median 3% of the mean reaction energy (0.04 eV), and four by over 10%. On the same structures and one k-point, VASP differed from our DFT code by a mean 0.7% in both 173 reaction energies (0.01 eV) and 100 removal energies (0.03 eV). Lower structures can still have been missed. A rebuilt layer's shift of levels depends on the structure that its search ended in, which all the methods share. In 76 such layers a second search moved it by a mean 22% (0.24 eV) in r²SCAN+rVV10, and by up to 2 eV, with a change of sign. It moved 78 plain overlayers' shifts by a mean 4%, and seven of those by 0.05 to 0.5 eV.", "lowest_structure_in_r²SCAN+rVV10": "Back bonds broken in the cell: 15. Added atoms that lie beneath a neighbour: 0. Atoms other than H, N, O, S and halogens that lie over 1.2 Å from the starting places that they best match: 3 Si (up to 4.1 Å) and 2 Ti (up to 3.9 Å). New bonds among the surface's own atoms: 12 Si–Ti and 10 Si–Si. These changes count from the rearranged start. Of the back bonds of the surface as it was first made it breaks fewer (none), so some may only undo that rearrangement.", "reaction_energies_eV (negative is downhill)": [{"reaction": "1/2 Cl₂(g) → Cl(surface)", "mean_from_the_starting_surface": {"r²SCAN+rVV10": -2.79, "RPBE": -2.31, "rev-vdW-DF2": -2.68}, "methods_on_its_sign": "they agree", "mean_from_6_to_8_in_the_cell": {"r²SCAN+rVV10": -2.8, "RPBE": -2.26, "rev-vdW-DF2": -2.67}}, {"reaction": "Cl(g) → Cl(surface)", "mean_from_the_starting_surface": {"r²SCAN+rVV10": -4.1, "RPBE": -3.6, "rev-vdW-DF2": -4.09}, "methods_on_its_sign": "they agree"}, {"reaction": "HCl(g) → Cl(surface) + 1/2 H₂(g)", "mean_from_the_starting_surface": {"r²SCAN+rVV10": -1.83, "RPBE": -1.4, "rev-vdW-DF2": -1.82}, "methods_on_its_sign": "they agree"}], "taking_off_an_atom": {"about": "The energy to take one atom of the surface into the gas, alone or with ligands from within 5 Å. PET-MAD-S ranked up to 12 unlike atoms that have enough within that reach, mostly with only their own and the nearest others, and DFT relaxed what the easiest of those left behind. That had no further search, so each value is an upper bound on its reaction's energy in this cell. A lone atom was taken from a modified site. Bonds and moves are net changes, since a like atom can drop into the hole. Only these products were tried.", "from_this_surface": [{"leaves_as": "TiCl(g)", "its_unpaired_electrons_in_r²SCAN+rVV10": 3, "energy_eV": {"r²SCAN+rVV10": 5.87, "RPBE": 5.21, "rev-vdW-DF2": 6.14}, "methods_on_the_sign": "they agree", "bonds_cut": {"Si–Ti": 8}, "its_ligands": "It had 1 of its 1 ligand already.", "atoms_tried": 1, "largest_move_of_the_rest_Å": 0.14}], "from_the_starting_surface": [{"leaves_as": "Ti(g)", "its_unpaired_electrons_in_r²SCAN+rVV10": 4, "energy_eV": {"r²SCAN+rVV10": 6.74, "RPBE": 6.46, "rev-vdW-DF2": 7.1}, "methods_on_the_sign": "they agree", "bonds_cut": {"Ti–Ti": 1, "Si–Ti": 6}, "atoms_tried": 8, "largest_move_of_the_rest_Å": 0.59}]}, "the_modified_layer": {"about": "All in r²SCAN+rVV10, as means over each group. For the surface's own atoms, two numbers are the values before and after the modification. Bonds are judged by distance. A back bond joins two of the starting surface's atoms, other than H and terminal groups, and counts as broken once it's 25% longer or another atom has gone into it. ICOHP (more negative for a stronger covalent bond, and not a bond energy) and the bond order ICOBI come from our DFT code's own, still provisional projection, and compare only between bonds of the same elements. Bader's charges are left out where their basins are in doubt. Löwdin's depend on the projection, and show only trends.", "added_atoms": [{"atoms": "8 Cl, bonded to 1 Ti", "height_over_those_Å": 2.23, "Bader_charge_e": -0.57, "Löwdin_charge_e": -0.28, "Cl–Ti": {"length_Å": 2.231, "ICOHP_eV": -4.7, "ICOBI": 0.9}}], "lowest_and_highest_added_atom_over_the_starting_top_Å": [0.83, 0.83], "mean_distance_to_the_nearest_like_added_atom_Å": {"Cl": 4.72}, "the_surface's_atoms": [{"atoms": "8 Ti, bonded to 1 Cl of the added atoms", "rise_Å": 0.17, "Bader_charge_e": [1.25, 1.44], "change_of_Löwdin_charge_e": 0.04, "back_bonds_an_atom": {"before": 6.8, "kept": 5.9, "broken": 0.9, "new": {"Si": 2.4}}, "kept_back_bonds": {"to": "Si, Ti", "length_Å": [2.634, 2.761], "ICOHP_eV": [-1.9, -1.46], "ICOBI": [0.407, 0.3]}}], "broken_back_bonds_in_the_cell": 15}, "levels_eV": {"work_function_before_and_after": {"r²SCAN+rVV10": [4.5, 5.88], "RPBE": [4.3, 5.68], "rev-vdW-DF2": [4.58, 5.89]}, "its_change": {"r²SCAN+rVV10": 1.38, "RPBE": 1.38, "rev-vdW-DF2": 1.31}}, "other_structures": {"others_that_r²SCAN+rVV10_relaxed_to_within_0.01_to_0.2_eV_a_cell": 0}, "structure": {"about": "Relaxed in r²SCAN+rVV10, in Cartesian Å, and without its 48 deepest atoms.", "cell": [[12.547, 0.0, 0.0], [-1.763, 12.492, 0.0], [0.0, 0.0, 26.0]], "added": ["Cl 10.32 10.15 10.80", "Cl 1.34 7.02 10.80", "Cl 0.47 2.35 10.80", "Cl 4.93 3.90 10.80", "Cl 5.86 8.59 10.80", "Cl 8.50 0.78 10.80", "Cl 9.44 5.47 10.80", "Cl 2.28 11.71 10.80"], "others": ["Ti 0.45 2.34 8.57", "Ti 4.94 3.90 8.57", "Ti 8.52 0.78 8.57", "Ti 5.85 8.59 8.57", "Ti 10.33 10.15 8.57", "Ti 1.36 7.03 8.57", "Ti 2.27 11.71 8.57", "Ti 9.42 5.46 8.57", "Si 11.26 0.14 8.34", "Si 4.11 6.38 8.34", "Si 10.26 2.99 8.34", "Si 3.10 9.23 8.34", "Si 0.53 9.50 8.34", "Si 7.69 3.26 8.34", "Si -0.48 12.36 8.34", "Si 6.68 6.11 8.34", "Si 3.20 1.69 8.34", "Si 8.59 7.94 8.34", "Si 2.19 4.56 8.34", "Si 5.77 1.43 8.34", "Si 7.58 10.80 8.34", "Si 11.16 7.68 8.34", "Si 5.02 11.06 8.34", "Si -0.38 4.81 8.34", "Ti 4.51 12.49 6.30", "Ti 11.67 6.25 6.30", "Ti 2.70 3.12 6.30", "Ti 8.09 9.37 6.30", "Ti 7.18 4.68 6.29", "Ti 0.03 10.93 6.29", "Ti 10.76 1.56 6.29", "Ti 3.60 7.81 6.29", "Si 4.48 5.19 6.27", "Si 9.87 11.44 6.27", "Si 9.88 4.18 6.27", "Si 2.72 10.43 6.27", "Si 8.06 2.07 6.27", "Si 0.91 8.31 6.27", "Si 0.91 1.06 6.27", "Si 6.30 7.30 6.27", "Si 3.58 0.50 6.27", "Si 8.97 6.75 6.27", "Si 1.82 5.74 6.27", "Si 5.39 2.62 6.27", "Si 7.21 11.99 6.27", "Si 10.79 8.87 6.27", "Si 0.00 3.63 6.27", "Si 5.39 9.87 6.27"]}, "run_times": ["r²SCAN+rVV10 relaxation of the starting surface in our DFT code, with other functionals' single points, 2 runs (96 atoms): 1,681 to 2,673 s each on 16 vCPUs (AMD EPYC, Intel Xeon).", "r²SCAN+rVV10 relaxations of a gas in our DFT code, with other functionals' single points, 6 runs (1 to 2 atoms): 29 to 2,824 s each on 8 vCPUs (AMD EPYC).", "r²SCAN+rVV10 relaxations with the treatment undone, in our DFT code (96 atoms): 301 s on 32 vCPUs (AMD EPYC 9755).", "r²SCAN+rVV10 relaxations of the surfaces that products leave behind, in our DFT code, with other functionals' single points, 2 runs (95 to 102 atoms): 1,715 to 4,772 s each on 32 vCPUs (Intel Xeon).", "basin hopping on the learned potentials PET-MAD-XS and PET-MAD-S (1.6), 2 runs (104 atoms): 1,796 to 1,915 s each on 16 vCPUs (AMD EPYC).", "random changes to structures, with no calculation: 7 s on 4 vCPUs (AMD EPYC).", "relaxations with a learned potential, and not DFT, 2 runs (104 atoms): 1 to 24 s each on one shared H100.", "r²SCAN+rVV10 relaxations of a coverage's candidates in our DFT code, with other functionals' single points, 2 runs (104 atoms): 2,514 to 6,491 s each on 32 vCPUs (AMD EPYC, Intel Xeon)."]}